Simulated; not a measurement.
{"formula": "Ag6SeCl12", "space_group": "R-3", "property": "Bader charges", "method": {"name": "r²SCAN+rVV10, with Bader's analysis of the density", "program": "our DFT code", "known_error": "In our tests on over 100 crystals, our DFT code's and VASP's mean charges of an element differed by 0.01 e in the median, and by about 0.3 e at most, in perchlorates, where our DFT code's match a calculation with all the electrons."}, "notes": ["Sites are numbered by element in the order of the structure's list, and are given only where an element's atoms differ by 0.05 e or more.", "A Bader charge is not an oxidation state: in a salt it's usually smaller, and in an alloy it also counts how the atoms share the space.", "Our own script averages the atoms' charges, and gives any maximum of the density on a bond between two like atoms of a non-metal or metalloid to those atoms.", "Electrons between the atoms, as in an electride, count as an atom's unless the density has a maximum there."], "caution": "The crystal's structure or ground state is in some doubt; see the notes after the results.", "values": {"mean_charges_e": {"Ag": 0.73, "Se": 1.24, "Cl": -0.47}, "charges_of_unlike_sites_e": {"Cl1": -0.43, "Cl2": -0.5}, "mean_basin_volumes_Å3": {"Ag": 18.8, "Se": 13.8, "Cl": 25.9}}, "structure": {"cell": {"a": 11.337, "c": 11.802}, "sites": [["Ag", "18f", 0.017, 0.2556, 0.6401], ["Se", "3a", 0, 0, 0], ["Cl", "18f", -0.0097, 0.8222, 0.1209], ["Cl", "18f", 0.0066, 0.195, 0.3815]], "relaxed_in": "r²SCAN+rVV10", "starting_structure": "a calculated one from the Alexandria database"}, "ground_state": {"method": "r²SCAN+rVV10", "program": "our DFT code", "energy_above_hull_meV_per_atom": 40, "magnetic_order": "none"}, "notes_on_the_results": {"notes": ["The remaining notes are on the crystal's structure and ground state.", "The crystal's strongest bonds, judged by their lengths, formed layers before its relaxation, and now form a three-dimensional network.", "The ground state's Fermi level lies about 0.2 eV below a gap of about 1.7 eV, with 2 holes between them for every 19 atoms.", "In our runs, under 1% of the halogen-rich crystals that began from a measured structure were metals without moments. So the real crystal may distort, split its valences or take moments, and have a gap, though HSE06 seldom opened one in such a metal's own structure."]}, "run_times": {"this_property": ["Our DFT code, r²SCAN+rVV10 single point with Bader charges (19 atoms, 250 k-points): 19 s on 16 vCPUs (Intel Xeon)."]}}